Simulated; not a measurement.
{"formula": "Li2NbO3", "space_group": "C2/m", "property": "electric field gradients and quadrupole couplings", "method": {"name": "r²SCAN", "program": "dft", "known_error": "In our tests on 74 crystals, 83 quadrupole couplings of various elements lay typically 10% from the measured ones, and within 25% four times in five, though small ones can be far off."}, "notes": ["The gradients are for atoms at rest. Vzz is the tensor's principal value of largest size. A coupling is the size of eQVzz/h, for the isotope's tabulated quadrupole moment Q (Stone, IAEA, INDC(NDS)-0833, 2021). A site's number counts its element's sites in the structure's order."], "caution": "Some of these results are doubtful; see the notes after them.", "values": {"sites": {"Li1": {"Vzz_1e21_V_per_m2": -0.108, "asymmetry": 0.49, "isotope": "7Li", "quadrupole_coupling_size_MHz": 0.104, "highest_NQR_line_MHz": 0.054}, "Li2": {"Vzz_1e21_V_per_m2": -0.083, "asymmetry": 0.63, "isotope": "7Li", "quadrupole_coupling_size_MHz": 0.081, "highest_NQR_line_MHz": 0.043}, "Li3": {"Vzz_1e21_V_per_m2": 0.091, "asymmetry": 0.34, "isotope": "7Li", "quadrupole_coupling_size_MHz": 0.088, "highest_NQR_line_MHz": 0.045}, "Nb": {"Vzz_1e21_V_per_m2": -2.05, "asymmetry": 0.45, "Vzz_axis": "towards a neighbouring O", "isotope": "93Nb", "quadrupole_coupling_size_MHz": 15.9, "highest_NQR_line_MHz": 2.6}, "O1": {"Vzz_1e21_V_per_m2": -2.06, "asymmetry": 0.38, "isotope": "17O", "quadrupole_coupling_size_MHz": 1.27, "highest_NQR_line_MHz": 0.372}, "O2": {"Vzz_1e21_V_per_m2": 1.98, "asymmetry": 0.92, "isotope": "17O", "quadrupole_coupling_size_MHz": 1.23, "highest_NQR_line_MHz": 0.329}}}, "structure": {"cell": {"a": 5.215, "b": 8.829, "c": 5.223, "beta": 107.83}, "sites": [["Li", "2a", 0, 0, 0], ["Li", "2d", 0, 0.5, 0.5], ["Li", "4g", 0, 0.3435, 0], ["Nb", "4h", 0, 0.1494, 0.5], ["O", "4i", 0.2538, 0, 0.7631], ["O", "8j", 0.237, 0.1733, 0.2733]], "relaxed_in": "r²SCAN", "starting_structure": "a calculated one from the Open Quantum Materials Database"}, "ground_state": {"method": "r²SCAN", "program": "dft", "energy_above_hull_meV_per_atom": 76, "magnetic_order": "none"}, "notes_on_the_results": {"notes": ["By Löwdin's projections, Nb's d orbitals hold 3.43 electrons, and dxy + dx²−y² − (dxz + dyz)/2 − dz² is +0.57, with z along the axis of Vzz. These counts move charge from anions to cations, so they compare only between sites with like neighbours, and to about 0.03 electron. A positive imbalance makes Vzz more positive, but uneven p orbitals, which aren't counted, often outweigh it.", "Where the asymmetry is near 1, Vzz's sign and axis say little.", "The remaining notes are on the crystal's structure and ground state.", "At its size, the gap in r²SCAN is typically 20 to 40% too narrow, by our tests, and can be under half the real one."]}, "run_times": {"this_property": ["r²SCAN single point with electric field gradients (12 atoms, 336 k-points): 11 s on 4 vCPUs (AMD EPYC).", "r²SCAN single point (12 atoms, 336 k-points): 10 s on 4 vCPUs (AMD EPYC).", "Together these used 84 vCPU-seconds."]}}